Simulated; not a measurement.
{"formula": "Al2Se3", "space_group": "Cc", "property": "phonon spectrum", "method": {"name": "harmonic phonons by finite displacements in r²SCAN", "program": "The DFT code for the forces and phonopy 4.13 for the interpolation, with our own scripts for the force constants and sums", "known_error": "In our tests of r²SCAN on insulators without moments, the highest optical frequency at Γ, without any longitudinal shift, was typically 1.3% from the measured one (91 crystals) and the entropy at 298 K 1.2% (62), with nine in ten within about 6 and 4%, but one soft polar mode was 30% too low."}, "notes": ["The force constants are from frozen waves at 6 distinct wavevectors, on a superlattice that is at least 13 Å across.", "The LO–TO splitting is from Born charges and ε∞ found by perturbation theory with r²SCAN.", "The optical frequencies at Γ are without the shift of the longitudinal modes.", "The sums over the modes are given whether or not the crystal survives to each temperature, and leave out anharmonicity and thermal expansion.", "An instability between the calculated wavevectors could be missed, as could a weak one to a uniform strain.", "The Debye temperature is that of a Debye spectrum with the same mean frequency, and can lie far from the usual one, which rests on the sound waves.", "The dispersion's lines are in the reciprocal axes of the conventional cell, and run from Γ up to the wave that doubles the primitive cell. A point with * is interpolated, which is least sure for the lowest branches, and can make a real mode imaginary. At ζ = 0 the longitudinal modes have their shift for that direction.", "Wavevectors q are in the reciprocal axes of the conventional cell.", "The remaining notes are on the crystal's structure and ground state.", "The gap in r²SCAN is typically 20 to 30% too narrow, by our tests."], "structure": {"cell": {"a": 11.824, "b": 6.78, "c": 7.392, "beta": 121.09}, "sites": [["Al", "4a", 0, 0.0657, 0], ["Al", "4a", 0.1589, 0.4035, 0.4879], ["Se", "4a", 0.0292, 0.4139, 0.1035], ["Se", "4a", 0.2021, 0.0889, 0.6288], ["Se", "4a", 0.3628, 0.4112, 0.1152]], "relaxed_in": "r²SCAN", "starting_structure": "a measured one from the Crystallography Open Database"}, "values": {"has_imaginary_modes": false, "highest_frequency_cm-1": 447, "optical_frequencies_at_gamma_cm-1": [56, 69, 75, 79, 96, 100, 113, 118, 128, 132, 145, 154, 202, 210, 213, 290, 294, 297, 307, 321, 344, 347, 362, 389, 399, 411, 425], "highest_longitudinal_frequency_at_gamma_cm-1": 440, "frequencies_at_zone_boundary_cm-1": {"q = (1/2, 1/2, 0)": [45, 53, 63, 72, 78, 83, 90, 95, 98, 101, 111, 115, 128, 138, 159, 195, 202, 204, 289, 296, 302, 311, 323, 354, 358, 359, 401, 410, 422, 445], "q = (1, 0, 0)": [49, 55, 66, 73, 80, 84, 94, 96, 100, 108, 109, 122, 123, 145, 176, 179, 191, 202, 293, 293, 300, 306, 337, 349, 362, 362, 391, 409, 411, 446], "q = (0, 0, 1/2)": [50, 50, 54, 54, 75, 75, 104, 104, 111, 111, 126, 126, 142, 142, 164, 164, 204, 204, 293, 293, 314, 314, 340, 340, 362, 362, 392, 392, 418, 418], "q = (1/2, 1/2, 1/2)": [51, 62, 69, 75, 79, 81, 90, 97, 102, 107, 116, 123, 125, 142, 172, 176, 192, 201, 288, 296, 305, 311, 335, 347, 357, 362, 398, 411, 424, 430], "q = (1, 0, 1/2)": [57, 57, 67, 67, 79, 79, 89, 89, 103, 103, 114, 114, 132, 132, 176, 176, 204, 204, 293, 293, 304, 304, 347, 347, 358, 358, 411, 411, 424, 424]}, "dispersion_cm-1": {"(ζ, 0, 0)": {"ζ = 0": [0, 0, 0, 56, 69, 75, 79, 96, 101, 113, 119, 129, 132, 145, 154, 202, 210, 213, 293, 294, 299, 307, 331, 347, 361, 364, 389, 404, 411, 440], "ζ = 1/2*": [36, 39, 52, 61, 74, 79, 84, 100, 101, 111, 112, 124, 126, 145, 159, 196, 202, 206, 293, 293, 299, 307, 335, 349, 360, 364, 390, 408, 410, 443], "ζ = 1": [49, 55, 66, 73, 80, 84, 94, 96, 100, 108, 109, 122, 123, 145, 176, 179, 191, 202, 293, 293, 300, 306, 337, 349, 362, 362, 391, 409, 411, 446]}, "(0, ζ, 0)": {"ζ = 0": [0, 0, 0, 56, 69, 75, 80, 97, 100, 113, 118, 128, 132, 146, 153, 202, 211, 213, 290, 297, 303, 318, 321, 344, 349, 362, 399, 405, 425, 433], "ζ = 1/2*": [52, 54, 60, 69, 78, 80, 88, 95, 98, 106, 111, 115, 123, 138, 162, 198, 200, 203, 288, 298, 304, 309, 325, 350, 358, 360, 402, 408, 422, 445], "ζ = 1": [49, 55, 66, 73, 80, 84, 94, 96, 100, 108, 109, 122, 123, 145, 176, 179, 191, 202, 293, 293, 300, 306, 337, 349, 362, 362, 391, 409, 411, 446]}, "(0, 0, ζ)": {"ζ = 0": [0, 0, 0, 61, 69, 76, 79, 96, 101, 113, 119, 129, 132, 145, 154, 202, 210, 213, 291, 294, 307, 321, 333, 347, 361, 362, 389, 400, 411, 434], "ζ = 1/4*": [30, 30, 54, 64, 65, 79, 82, 100, 110, 112, 116, 133, 135, 143, 154, 189, 207, 209, 292, 293, 309, 319, 334, 345, 362, 362, 390, 397, 412, 429], "ζ = 1/2": [50, 50, 54, 54, 75, 75, 104, 104, 111, 111, 126, 126, 142, 142, 164, 164, 204, 204, 293, 293, 314, 314, 340, 340, 362, 362, 392, 392, 418, 418]}}, "density_of_states": {"bin_width_cm-1": 25, "percent_of_modes": [0, 3, 11, 13, 12, 7, 3, 5, 5, 0, 0, 7, 7, 5, 8, 2, 8, 3]}, "mean_frequency_cm-1": 210, "mean_frequency_by_element_cm-1": {"Al": 308, "Se": 145}, "debye_temperature_of_the_mean_frequency_K": 403, "widest_gap_cm-1": 75, "branch_groups": [{"branches": 14, "range_cm-1": [0, 146], "kinetic_energy_percent": {"Se": 85, "Al": 15}}, {"branches": 4, "range_cm-1": [153, 213], "kinetic_energy_percent": {"Se": 95}}, {"branches": 8, "range_cm-1": [288, 365], "kinetic_energy_percent": {"Al": 79, "Se": 21}}, {"branches": 4, "range_cm-1": [388, 447], "kinetic_energy_percent": {"Al": 83, "Se": 17}}], "zero_point_energy_meV_per_atom": 39.0, "vibrational_free_energy_meV_per_atom": {"50 K": 38, "100 K": 34, "200 K": 16, "298 K": -12, "600 K": -138, "1000 K": -365}, "vibrational_entropy_J_per_K_mol_atoms": {"50 K": 4.1, "100 K": 11.2, "200 K": 23.0, "298 K": 31.5, "600 K": 47.9, "1000 K": 60.4}, "isochoric_heat_capacity_J_per_K_mol_atoms": {"50 K": 7.3, "100 K": 13.6, "200 K": 20.0, "298 K": 22.4, "600 K": 24.2, "1000 K": 24.7}, "isochoric_specific_heat_at_298_K_J_per_g_K": 0.385, "mean_on_site_force_constant_N_per_m": {"Al": 170, "Se": 136}, "rms_displacement_along_one_axis_at_298_K_Å": {"Al": 0.104, "Se": 0.109}, "rms_displacement_along_one_axis_at_0_K_Å": {"Al": 0.053, "Se": 0.045}, "rms_displacement_by_axis_at_298_K_Å": {"Al": {"a": 0.105, "b": 0.104, "c": 0.101}, "Se": {"a": 0.11, "b": 0.108, "c": 0.114}}}, "measured": ["Measured: heat capacity 118 J/(mol K) (monoclinic, 298.15 K).", "Measured: standard entropy 154.8 J/(mol K) (monoclinic, 298.15 K).", "Measured: standard entropy 154.8 J/(mol K), or 30.96 J/(K·mol of atoms) (monoclinic, 298.15 K)."], "ground_state": {"method": "r²SCAN", "program": "dft", "energy_above_hull_meV_per_atom": 0, "magnetic_order": "none"}, "notes_on_the_results": {"notes": ["The zone's boundary is listed only where a wave doubles the cell. The softest mode there has 82% of its kinetic energy on Se and 18% on Al."]}, "run_times": {"this_property": ["r²SCAN single point, 31 runs (10 atoms, 4×4×4 k-mesh): 18 to 31 s each on 4 vCPUs (AMD EPYC), summing to 13 min.", "r²SCAN single point, 107 runs (20 atoms, 32 k-points): 12 to 39 s each on 16 vCPUs, summing to 32 min.", "r²SCAN DFPT permittivity and Born charges with their ground state (10 atoms, 60 k-points, further k-points of its own for the field's response): 26 s on 16 vCPUs (AMD EPYC).", "phonopy, phonon spectrum and thermal properties from given force constants (10 atoms): 4 s on 4 vCPUs (AMD EPYC).", "phonopy, phonon density of states from given force constants (10 atoms): 3 s on 4 vCPUs (AMD EPYC).", "phonopy, phonon dispersion from given force constants (10 atoms): 1 s on 4 vCPUs (AMD EPYC).", "Together these used 9.4 vCPU-hours."]}}